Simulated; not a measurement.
{"formula": "CsKCuCl4", "space_group": "P2_1/m", "property": "relaxed structure and formation energy", "method": {"name": "r²SCAN+U+rVV10 (U = 3 eV on Cu)", "program": "dft", "known_error": "On oxides, oxysalts and halides of mono- and divalent Cu in our tests, each left out of the fit of its elements' energies, it missed measured formation enthalpies by 0.02 eV per atom on average. Its competing phases and elements may have used any of our builds. Put on one zero, their energies agreed within 0.13 meV per atom in nine of ten, but about one magnetic run in fifty ended in another state."}, "notes": ["The hull is built from a list of measured and predicted phases of these elements, in the same method. Most of those were relaxed by a learned potential and then loosely by DFT, which in a few left the potential's cell as it was.", "The energies of the metals with a U, and of O₂, F₂ and Cl₂, each have a shift that is fitted to measured formation enthalpies.", "A label such as Cl1 counts that element's sites, in the structure's order.", "The formation energy is relative to bcc Cs, bcc K, Cu's fitted energy and Cl₂'s fitted energy.", "Our list of phases has no other structure of this formula, so none was compared.", "Its gap is called direct or indirect in the zone of the magnetic cell, which is twice as large as the crystal's primitive cell and folds its bands.", "In our tests on five chlorides and bromides, the gap in r²SCAN with a U was up to 1.5 eV too narrow.", "r²SCAN+U+rVV10 can choose the wrong magnetic order, or give one to a crystal that really has none."], "caution": "Some of these results are doubtful; see the notes after them.", "structure": {"cell": {"a": 6.035, "b": 7.29, "c": 9.31, "beta": 100.45}, "sites": [["Cs", "2e", 0.2438, 0.25, 0.4082], ["K", "2e", 0.6715, 0.25, 0.9615], ["Cu", "2e", 0.1264, 0.25, 0.7906], ["Cl", "2e", 0.1926, 0.25, 0.0363], ["Cl", "2e", 0.7979, 0.25, 0.6362], ["Cl", "4f", 0.2798, 0.5177, 0.7463]], "relaxed_in": "r²SCAN+U+rVV10 (U = 3 eV on Cu)", "before_relaxation": {"source": "a calculated one from the Alexandria database", "space_group": "P2_1/m", "cell": {"a": 6.303, "b": 7.608, "c": 9.599, "beta": 102.48}, "sites": [["Cs", "2e", 0.2305, 0.25, 0.4108], ["K", "2e", 0.6755, 0.25, 0.965], ["Cu", "2e", 0.1178, 0.25, 0.7941], ["Cl", "2e", 0.2024, 0.25, 0.0356], ["Cl", "2e", 0.7921, 0.25, 0.641], ["Cl", "4f", 0.2556, 0.5125, 0.7508]]}}, "values": {"formation_energy_eV_per_atom": -1.623, "energy_above_hull_meV_per_atom": 34, "band_gap_eV": 1.12, "gap_is_direct": true, "least_direct_gap_eV": 1.12, "density_g_per_cm3": 3.11, "volume_Å3_per_atom": 28.77, "magnetic_order": "antiferromagnetic", "kind_of_order_is_decided_in_this_method": true, "net_moment_μB_per_formula_unit": 0.0, "dimensions_of_bonding": 3, "is_polar": false, "nearest_neighbours_Å": {"Cu–Cl": 2.23, "K–Cl": 3.09, "Cs–Cl": 3.42}, "neighbours": {"Cs": "11 Cl at 3.42 to 3.83 Å and 1 Cu at 3.75 Å", "K": "9 Cl at 3.09 to 3.74 Å and 2 Cu at 3.38 and 3.41 Å", "Cu": "4 Cl (3 at 2.23 and 1 at 2.25 Å) [CuCl₄ tetrahedron, angles 101 to 129°]", "Cl1": "1 Cu at 2.25 Å, 4 K (2 at 3.09 and 2 at 3.74 Å) and 1 Cs at 3.42 Å", "Cl2": "1 Cu at 2.23 Å, 1 K at 3.25 Å and 4 Cs (1 at 3.62, 2 at 3.67 and 1 at 3.72 Å)", "Cl3": "1 Cu at 2.23 Å, 2 K at 3.17 and 3.42 Å and 3 Cs (1 at 3.64, 1 at 3.68 and 1 at 3.83 Å)"}, "lowest_mixture_of_other_formulas": [{"formula": "CsCuCl3", "space_group": "P6_122", "share_of_atoms": 0.714, "formation_energy_eV_per_atom": -1.427, "structure_is_from": "the Materials Project"}, {"formula": "KCl", "space_group": "Fm-3m", "share_of_atoms": 0.286, "formation_energy_eV_per_atom": -2.232, "structure_is_from": "the Materials Project"}], "energy_above_that_mixture_meV_per_atom": 34}, "notes_on_the_results": {"notes": ["DFT reaches this structure both by itself and after a learned potential has taken the relaxation's first steps. No distortion of lower symmetry was looked for, except any that an order of spins or orbitals brings, so the crystal may be unstable against one.", "The lowest orders that were compared lie within 1 meV per magnetic atom of each other, so in this method the crystal would order only below about 10 K, if at all, unless other pairs of spins couple more strongly.", "Occupations of the d shells' natural orbitals, out of 1 for each spin, with U = 3 eV on Cu: Cu, majority 1.00 × 4, 0.99 and minority 1.00 × 4, 0.44.", "The electrons with a U may settle in several states, and this is the lowest that a search found in this cell."]}, "run_times": {"relaxation_and_ground_state": ["The learned potential PET-MAD, first guess at the structure, which DFT may not use (14 atoms): 12 s on 4 vCPUs (AMD EPYC).", "r²SCAN+U+rVV10 single point, 5 runs (14 atoms): from 24 s (48 k-points, light settings) to 50 s (24 k-points, spin-polarised) on 4 vCPUs (Intel Xeon), summing to 3.0 min.", "r²SCAN+U+rVV10 single point, 20 runs (spin-polarised): from 11 s (14 atoms, 96 k-points) to 57 s (28 atoms, 48 k-points) on 16 vCPUs, summing to 8.0 min.", "r²SCAN+U+rVV10 search for the lowest filling of the orbitals, 2 runs (14 atoms, spin-polarised, light settings): 45 s (6 k-points) and 3.6 min (12 k-points) on 4 vCPUs (Intel Xeon).", "r²SCAN+U+rVV10 search for the lowest filling of the orbitals (28 atoms, 5 k-points, spin-polarised, light settings): 28 s on 16 vCPUs (Intel Xeon).", "r²SCAN+U+rVV10 relaxation, 3 runs (14 atoms, spin-polarised): from 12 s (24 k-points, 2 steps) to 38 s (54 k-points, 7 steps) on 16 vCPUs (Intel Xeon), summing to 76 s.", "r²SCAN+U+rVV10 single point with band energies, 2 runs (28 atoms, 48 k-points, spin-polarised): 57 s (bands at 22 k-points) and 2.2 min (bands at 95 k-points) on 16 vCPUs (Intel Xeon).", "Together these used 3.9 vCPU-hours."]}}